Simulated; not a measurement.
{"formula": "MgZnTe2", "space_group": "I-42d", "property": "point defect", "of": {"defect": "Te on Zn's site"}, "method": {"name": "r²SCAN+rVV10 supercell at one k-point, searched from several starting structures in PBEsol, corrected for its size, and set against HSE06's band edges", "program": "VASP 6.6.1, with our DFT code for the band edges and the permittivity, and pydefect 0.10.1 for the correction", "known_error": "This sort of defect wasn't checked systematically, but donors' levels deeper than 0.1 eV were 0.4 eV from measured ones on average, and anion vacancies' 0.6 eV; formation energies were 0.5 eV off for Schottky and Frenkel pairs, nearly all in halides, and a like calculation of neutral oxygen vacancies was 0.8 eV off."}, "notes": ["Charges from +4 to −2 were calculated, in a supercell of 48 atoms whose images lie 11.7 Å apart. There, at one mean-value k-point, away from Γ, VASP relaxed 25 defect structures with PBEsol, and then, with r²SCAN+rVV10, the best at each charge that the defect held. A relaxation stops, often at its first step in the second functional, once it is predicted to gain under 4 meV more in the first or 8 meV in the second, and that gain is counted. One that runs out of steps may have up to 50 meV left. The size correction (after Kumagai and Oba) uses a static permittivity of 8.6 to 8.7 by axis.", "The remaining notes are on the crystal's structure and ground state.", "The gap in r²SCAN+rVV10 is typically 20 to 30% too narrow, by our tests.", "With spin–orbit coupling a gap in r²SCAN+rVV10 is usually too narrow, so it needn't be nearer the real one than the gap without."], "caution": "Some of these results are doubtful; see the notes after them.", "structure": {"cell": {"a": 6.289, "c": 12.42}, "sites": [["Mg", "4a", 0, 0, 0], ["Zn", "4b", 0, 0, 0.5], ["Te", "8d", 0.2686, 0.25, 0.125]], "relaxed_in": "r²SCAN+rVV10", "starting_structure": "a calculated one from the Alexandria database"}, "values": {"host_band_gap_eV": 2.79, "stable_charges": [2, 1, 0, -1, -2], "transition_levels": [{"charges": "+2/+1", "above_valence_band_eV": 0.27, "below_conduction_band_eV": 2.52}, {"charges": "+1/0", "above_valence_band_eV": 0.68, "below_conduction_band_eV": 2.11}, {"charges": "0/-1", "above_valence_band_eV": 1.64, "below_conduction_band_eV": 1.15}, {"charges": "-1/-2", "above_valence_band_eV": 1.68, "below_conduction_band_eV": 1.11}], "formation_energy_with_fermi_level_at_valence_band_top_eV": {"+2": 0.8, "+1": 1.07, "0": 1.75, "-1": 3.39, "-2": 5.07}, "formation_energy_with_fermi_level_in_mid_gap_eV": 1.75, "growth_for_these_energies": {"favours_the_defect": "most", "chemical_potentials_from_elements_at_0_K_eV": {"Te": -0.09, "Zn": -0.98}, "in_equilibrium_with": ["the phases into which the crystal would decompose, in its place", "solid MgTe from the Materials Project", "solid ZnTe from the Materials Project", "solid MgTe₂ from the Materials Project"]}, "opposite_growth": {"chemical_potentials_from_elements_at_0_K_eV": {"Te": -1.07, "Zn": 0.0}, "in_equilibrium_with": ["the phases into which the crystal would decompose, in its place", "elemental Zn", "solid ZnTe from the Materials Project"], "adds_to_formation_energy_eV": 1.96}, "unpaired_electrons": {"+2": 0, "+1": 1, "0": 0, "-1": 1, "-2": 0}, "capture_of_a_carrier": {"charge_before": -1, "captures": "hole", "zero_phonon_line_eV": 1.64, "relaxation_energy_eV": 0.83, "mean_phonon_energy_meV": 11, "huang_rhys_factor": 74.1, "classical_barrier_to_nonradiative_capture_eV": 0.2, "emission_peak_if_radiative_eV": 0.81, "emission_width_at_300_K_eV": 0.49}}, "ground_state": {"method": "r²SCAN+rVV10", "program": "our DFT code", "energy_above_hull_meV_per_atom": 16, "magnetic_order": "none"}, "notes_on_the_results": {"notes": ["Aligned by the mean electrostatic potential, HSE06's valence-band top lies 0.27 eV below r²SCAN+rVV10's, and its conduction-band bottom 0.09 eV above r²SCAN+rVV10's, whose gap is 2.43 eV with the supercell's settings. These values leave out spin–orbit coupling, which narrows the ground state's gap by 0.26 eV. Unless it is said below, a deep level stays put while those edges move, so its depth changes by that edge's shift.", "At a charge of +2, it has 4 Te at 2.95 Å, where Zn had 4 Te at 2.65 Å. At a charge of +1, with one unpaired electron and 87% of the atoms' spin on two Te, it has 4 Te at 2.93 to 3.32 Å, where Zn had 4 Te at 2.65 Å, and lies 0.7 Å off the site. At a charge of 0, it has 3 Te at 2.90 to 2.94 Å, where Zn had 4 Te at 2.65 Å (of which 1 Te is now 3.66 Å away), and lies 1.1 Å off the site. At a charge of −1, with one unpaired electron and 81% of the atoms' spin on two Te, it has 3 Te at 2.85 to 3.32 Å and 1 Mg at 3.08 Å, where Zn had 4 Te at 2.65 Å (of which 1 Te is now 3.77 Å away), and lies 1.4 Å off the site, and one Te atom has moved 1.0 Å away from the defect's site. At a charge of −2, it has 2 Te at 2.82 to 3.11 Å and 2 Mg at 2.85 to 2.89 Å, where Zn had 4 Te at 2.65 Å (of which 2 Te are now 3.81 Å away), and lies 1.7 Å off the site, and one Te atom has moved 1.4 Å away from the defect's site.", "These energies put the crystal 16 meV per atom above its competing phases of other formulas, which is within the functional's error, so it is taken as level with them, which narrows the chemical potentials' range or fixes them.", "At a charge of −1 the defect can capture a hole from the valence-band top, which frees 1.64 eV. The atoms then move, by 13.4 amu^½ Å in mass-weighted distance, and give 0.83 eV to phonons, so the emission peaks at 0.81 eV. Of that relaxation, 0.07 eV is the correction for the cell's size, mostly for the ions' polarisation beyond it. The motion and its forces are only those within the cell. By the forces that set off that motion, the phonons' mean energy is 11 meV, and so the Huang–Rhys factor is 74. That makes the band 0.23 eV wide at half its height in the cold, and 0.49 eV at 300 K. The two states' parabolas cross 0.20 eV up, which is the classical barrier to capture without light. Any error in HSE06's gap passes into these energies. Stiff modes rule the phonons' mean energy, so the Huang–Rhys factor is a lower bound. In our tests in GaN, this method's emission peaks were 0.15 to 0.9 eV too low.", "That near the valence-band top, and at so high a charge, (+2/+1) may not lie in the gap at all, given the error of the correction for the cell's size.", "With the Fermi level less than 0.25 eV below the conduction-band bottom its energy is below zero, so it would form until it had pushed the Fermi level back.", "The charge −1 is stable by only 0.02 eV, which is within this method's error, so it may not be stable at all. Only the nearest neighbours are listed, so longer bonds may be left out. HSE06 often makes so wide a gap too narrow, by a few tenths of an eV or, in the widest, by over 2 eV, so levels may lie further from one edge or both than is given, and one just inside the true gap may be missed. The edges' error also passes into the formation energies of charged states, and of those with a shallow or localised carrier."]}, "run_times": {"this_property": ["Our DFT code, r²SCAN single point, 2 runs (8 atoms): 8 s (36 k-points) and 10 s (147 k-points) on 4 vCPUs (AMD EPYC).", "Our DFT code, r²SCAN single point with band energies, 3 runs (8 atoms): from 8 s (36 k-points, bands at 3 k-points) to 14 s (36 k-points, bands at 39 k-points) on 4 vCPUs (AMD EPYC), summing to 34 s.", "Our DFT code, HSE06 single point with band energies (8 atoms, 75 k-points, bands at 3 k-points): 77 s on 16 vCPUs (AMD EPYC).", "Our DFT code, r²SCAN DFPT Γ-point phonons, permittivity and Born charges with their ground state (8 atoms, 75 k-points, further k-points of its own for the field's response): 46 s on 16 vCPUs (AMD EPYC).", "pydefect, finite-size charge corrections, 25 runs: 2 to 4 s each on 4 vCPUs, summing to 58 s.", "Its runs, timed or not, include those on the perfect crystal, and any on an element, but not those behind its hull of competing phases."]}}